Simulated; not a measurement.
{"formula": "Ca2SiO3(OH)2", "space_group": "Pbca", "property": "surface energy and band edges", "of": {"face": "(0 0 1)", "termination": "half a plane of O, with H at 0.09 Å, O at 0.40 Å, Si at 0.75 Å, Ca at 0.88 Å, 2 O at 1.37 Å and H at 1.69 Å beneath it as cut"}, "method": {"name": "r²SCAN on a slab, with HSE06 for the band edges that are marked so", "program": "dft", "known_error": "In our tests on ten faces, ionisation energies were on average 0.4 eV off in HSE06 and 0.8 in r²SCAN, and up to 1.1 and 1.7 too low (MgO), and seven faces' affinities 0.3 and 0.4 eV off on average, and up to 0.9 and 1.2; the surface energy is untested."}, "notes": ["The band edges are the crystal's own, and leave out the face's states in the gap.", "The cut leaves half of one plane on each side, and a face that ends in a whole plane can have very different values.", "The cut breaks 12.3 Ca–O (2.32 to 2.76 Å) and 4.1 Si–O (1.62 Å) bonds per nm², for the two new faces together.", "The slab is bare and stoichiometric. A learned potential (PET-OMat) chose its cut and starting positions, from which r²SCAN relaxed it, with its middle held. A reconstruction may have been missed.", "The remaining notes are on the crystal's structure and ground state.", "The gap in r²SCAN is typically 20 to 30% too narrow, by our tests."], "caution": "Some of these results are doubtful; see the notes after them.", "structure": {"cell": {"a": 9.169, "b": 10.652, "c": 9.439}, "sites": [["Ca", "8c", 0.0054, 0.1117, 0.1546], ["Ca", "8c", 0.1695, 0.0688, 0.5164], ["H", "8c", 0.0587, 0.6204, 0.7614], ["H", "8c", 0.1002, 0.6766, 0.0688], ["Si", "8c", 0.2133, 0.1594, 0.8317], ["O", "8c", 0.0476, 0.6046, 0.1051], ["O", "8c", 0.0992, 0.1909, 0.7054], ["O", "8c", 0.1382, 0.0645, 0.9453], ["O", "8c", 0.1529, 0.5726, 0.7521], ["O", "8c", 0.2066, 0.7207, 0.4]], "relaxed_in": "r²SCAN", "starting_structure": "a measured one from the Crystallography Open Database", "slab": {"atoms": 240, "thickness_A": 28.3, "surface_cell": {"a": 9.17, "b": 10.65, "gamma": 90.0}}}, "values": {"surface_energy_J_per_m2": 1.07, "ionisation_energy_eV": 6.78, "electron_affinity_eV": 1.36, "ionisation_energy_hse06_eV": 7.56, "electron_affinity_hse06_eV": 1.06, "gap_at_face_eV": 4.31, "filled_surface_states_above_valence_top_eV": 1.1, "tensile_surface_stress_averaged_over_directions_N_per_m": 0.6, "outer_atoms_move_out_from_slab_middle_A": {"O": -1.45}}, "ground_state": {"method": "r²SCAN", "program": "dft", "energy_above_hull_meV_per_atom": 0, "magnetic_order": "none"}, "notes_on_the_results": {"notes": ["Relaxing forms new H–O bonds of 0.96 Å.", "It moves H atoms by up to 1.7 Å, so the values are of a face that has rearranged, and may no longer end as it was cut.", "Another cut of this face gives 1.08 J/m²."]}, "run_times": {"this_property": ["The learned potential PET-OMat, first guess at the structure, which DFT may not use (80 atoms): 17 s on 4 vCPUs (AMD EPYC).", "The learned potential PET-OMat, screening and relaxations of candidate slabs, 5 runs: from 8 s (at most 128 atoms) to 14 min (at most 200 atoms, 6 faces) on 16 vCPUs, summing to 27 min.", "r²SCAN relaxation in a fixed cell, 8 runs (4 k-points, cell with vacuum): from 19 s (80 atoms, 6 steps) to 6.6 min (240 atoms, 7 steps) on 16 vCPUs, summing to 22 min.", "r²SCAN single point, 15 runs: from 16 s (80 atoms, 18 k-points) to 3.5 min (160 atoms, 6 k-points, cell with vacuum) on 16 vCPUs, summing to 20 min.", "r²SCAN single point with band energies, 5 runs: from 7 s (80 atoms, 8 k-points, bands at 1 k-point) to 11 min (240 atoms, 6 k-points, bands at 12 k-points, cell with vacuum) on 16 vCPUs, summing to 26 min.", "HSE06 single point (80 atoms, 8 k-points): 20 s on 32 vCPUs (AMD EPYC).", "HSE06 single point, 4 runs (4 k-points, cell with vacuum): from 1.8 min (80 atoms) to 7.5 min (160 atoms) on 16 vCPUs, summing to 16 min.", "Together these used 30 vCPU-hours.", "These runs were for 4 cuts of its faces together."]}}